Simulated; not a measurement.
{"formula": "In4GaSn2", "space_group": "R-3m", "property": "Bader charges", "method": {"name": "r²SCAN, with Bader's analysis of the density", "program": "our DFT code", "known_error": "In our tests on over 100 crystals, our DFT code's and VASP's mean charges of an element differed by 0.01 e in the median, and by about 0.3 e at most, in perchlorates, where our DFT code's match a calculation with all the electrons."}, "notes": ["Sites are numbered by element in the order of the structure's list, and are given only where an element's atoms differ by 0.05 e or more.", "A Bader charge is not an oxidation state: in a salt it's usually smaller, and in an alloy it also counts how the atoms share the space.", "Our own script averages the atoms' charges, and gives any maximum of the density on a bond between two like atoms of a non-metal or metalloid to those atoms.", "Electrons between the atoms, as in an electride, count as an atom's unless the density has a maximum there.", "The values leave out spin–orbit coupling.", "The remaining notes are on the crystal's structure and ground state.", "r²SCAN puts grey tin, the reference for Sn, about 0.1 eV per atom too far below white tin, the metal (against the real difference in Mehl et al., arXiv:2010.07168). So a metal's formation energy can be about 0.1 eV too high for each Sn atom, as our fit to measured intermetallics also finds, with a wide scatter. That changes its energy above the hull only where elemental Sn is a competing phase."], "caution": "The crystal's structure or ground state is in some doubt; see the notes after the results.", "values": {"mean_charges_e": {"In": 0.14, "Ga": -0.14, "Sn": -0.21}, "charges_of_unlike_sites_e": {"In1": 0.1, "In2": 0.17}, "mean_basin_volumes_Å3": {"In": 26.8, "Ga": 23.0, "Sn": 30.3}}, "structure": {"cell": {"a": 4.55, "c": 31.953}, "sites": [["In", "6c", 0, 0, 0.1394], ["In", "6c", 0, 0, 0.374], ["Ga", "3a", 0, 0, 0], ["Sn", "6c", 0, 0, 0.2403]], "relaxed_in": "r²SCAN", "starting_structure": "a calculated one from the Alexandria database"}, "ground_state": {"method": "r²SCAN", "program": "our DFT code", "energy_above_hull_meV_per_atom": 86, "magnetic_order": "none"}, "notes_on_the_results": {"notes": ["The remaining notes are on the crystal's structure and ground state.", "The crystal's relaxation moved far from the starting structure."]}, "run_times": {"this_property": ["Our DFT code, r²SCAN single point with Bader charges (7 atoms, 578 k-points): 25 s on 4 vCPUs (AMD EPYC)."]}}